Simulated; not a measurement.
{"formula": "LaRh3", "space_group": "P6_3/mmc", "property": "band gap", "method": {"name": "HSE06, without phonons or spin–orbit coupling", "program": "dft", "known_error": "In our tests HSE06 closed several narrow gaps, of up to 0.3 eV, and an optical one of 0.75 eV. A zero can also be false where the real crystal has a lower symmetry."}, "values": {"band_gap_eV": 0.0}, "measured": ["Measured: band gap 0 eV (CeNi3 type, a metal, no gap)."], "structure": {"cell": {"a": 5.318, "c": 17.702}, "sites": [["La", "2c", "1/3", "2/3", 0.25], ["La", "4f", "1/3", "2/3", 0.0429], ["Rh", "2a", 0, 0, 0], ["Rh", "2b", 0, 0, 0.25], ["Rh", "2d", "1/3", "2/3", 0.75], ["Rh", "12k", 0.1665, 0.333, 0.6286]], "relaxed_in": "r²SCAN", "starting_structure": "a calculated one from the Materials Project"}, "ground_state": {"method": "r²SCAN", "program": "dft", "energy_above_hull_meV_per_atom": 0, "band_gap_eV": 0.0, "magnetic_order": "none"}, "run_times": {"this_property": ["HSE06 single point with band energies (24 atoms, 50 k-points, bands at 6 k-points): 65 s on 32 vCPUs (AMD EPYC)."]}}